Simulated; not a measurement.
{"formula": "Mg3Ir2Ga9", "space_group": "Immm", "property": "plasma frequency and Fermi velocity", "method": {"name": "r²SCAN", "program": "The DFT code and BoltzTraP2 26.3.1", "known_error": "In our tests on 28 metals, its plasma frequencies missed the measured ones by 13% in the median and were mostly too high, most of all in the magnets Fe and FeSn, at 1.7 and 2.6 times the measured."}, "notes": ["BoltzTraP2 interpolated the bands from 1031 irreducible k-points. The sums over the Fermi surface are at 300 K, without spin–orbit coupling. The plasma frequency is Drude's, unscreened. All electrons are taken to have one mean free path λ, which isn't calculated. Correlations that make electrons heavier are left out."], "structure": {"cell": {"a": 4.115, "b": 9.736, "c": 11.634}, "sites": [["Mg", "2a", 0, 0, 0], ["Mg", "4i", 0, 0, 0.2958], ["Ir", "4h", 0, 0.159, 0.5], ["Ga", "2d", 0.5, 0, 0.5], ["Ga", "8l", 0, 0.2881, 0.1404], ["Ga", "8l", 0, 0.3691, 0.357]], "relaxed_in": "r²SCAN", "starting_structure": "a calculated one from the Alexandria database"}, "values": {"plasma_frequency_eV": 4.62, "rms_fermi_velocity_1e5_m_per_s": 7.78, "resistivity_times_mean_free_path_1e-16_ohm_m2": 18.9, "lowest_plasma_frequency_eV": 3.14, "highest_plasma_frequency_eV": 6.42, "resistivity_times_mean_free_path_along_best_axis_1e-16_ohm_m2": 10.1, "resistivity_times_mean_free_path_along_worst_axis_1e-16_ohm_m2": 37.3}, "ground_state": {"method": "r²SCAN", "program": "dft", "energy_above_hull_meV_per_atom": 75, "magnetic_order": "none"}, "notes_on_the_results": {"notes": ["The plasma frequency is 6.42 eV along a, 3.61 along c and 3.14 along b, with a root mean square of 4.62. On their own k-mesh, these sums have 0.22 states per eV and atom at the Fermi level.", "The resistivity times λ is 10.1 × 10⁻¹⁶ Ω m² along a, 30.0 along c and 37.3 along b, with a harmonic mean of 18.9."]}, "run_times": {"this_property": ["r²SCAN single point with band energies, 7 runs (14 atoms, 192 k-points): from 9 s (bands at 64 k-points) to 40 s (bands at 1,031 k-points) on 16 vCPUs (AMD EPYC), summing to 2.4 min.", "BoltzTraP2, band interpolation and Boltzmann transport, 4 runs (14 atoms, 8 bands): from 5 s (64 irreducible k-points) to 11 s (1,031 irreducible k-points) on 4 vCPUs (AMD EPYC), summing to 30 s.", "Together these used 41 vCPU-minutes."]}}